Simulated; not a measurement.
{"formula": "C7H3N2NaO6", "space_group": "P3_121", "property": "second-order optical susceptibility", "method": {"name": "r²SCAN perturbation theory to third order, for the electrons at low frequency with the ions held, on the structure from r²SCAN+rVV10", "program": "The DFT code, with our own scripts for the figures over directions", "known_error": "In our tests on 17 crystals with gaps over 1.5 eV in r²SCAN, a main entry was typically 15% from the one measured with infrared light and at worst 3 times it, in NaNO₂, and small entries were far rougher."}, "notes": ["The response has local fields but no excitons, and keeps r²SCAN's own gap, which is about 2.3 eV on its k-mesh, though a mesh can miss the band edges.", "d is half of χ⁽²⁾, in Voigt's notation with x along a and z along c. Symmetry, and Kleinman's at low frequency, gives the entries that aren't listed, and all change sign in the inverted crystal.", "A powder's d is Kurtz and Perry's root mean square over orientations, which ignores phase matching. The largest d is a size, without its sign.", "Miller's ratio is the powder's d over the cube of the mean linear susceptibility.", "The groups that contain hydrogen are held in one orientation here. In a real crystal such groups often turn or are disordered, which can average their share of the effect away.", "The remaining notes are on the crystal's structure and ground state.", "The gap in r²SCAN+rVV10 is typically 20 to 30% too narrow, by our tests."], "values": {"powder_d_pm_per_V": 1.46, "largest_d_with_pump_and_harmonic_polarised_alike_pm_per_V": 2.12, "light_polarised_for_that_d": "along a", "d_pm_per_V": {"d11": 2.12}, "refractive_indices_for_light_polarised": {"across c": 1.664, "along c": 1.692}, "miller_ratio_pm_per_V": 0.251}, "structure": {"cell": {"a": 10.642, "c": 6.269}, "sites": [["Na", "3a", 0.1285, 0, "1/3"], ["C", "3b", 0.2, 0, "5/6"], ["C", "3b", 0.3421, 0, "5/6"], ["C", "3b", 0.6066, 0, "5/6"], ["C", "6c", 0.0723, 0.574, 0.3212], ["C", "6c", 0.0732, 0.4443, 0.325], ["O", "6c", 0.0667, 0.1801, 0.316], ["O", "6c", 0.1664, 0.8034, 0.4636], ["O", "6c", 0.1914, 0.6442, 0.6445], ["N", "6c", 0.1491, 0.6813, 0.4882], ["H", "3b", 0.708, 0, "5/6"], ["H", "6c", 0.1307, 0.4228, 0.4488]], "relaxed_in": "r²SCAN+rVV10", "starting_structure": "a measured one from the Crystallography Open Database"}, "ground_state": {"method": "r²SCAN+rVV10", "program": "dft", "energy_above_hull_meV_per_atom": 509, "magnetic_order": "none"}, "run_times": {"this_property": ["r²SCAN DFPT Raman tensors and χ⁽²⁾ with their ground state (57 atoms, 36 k-points, further k-points of its own for the field's response): 4.2 min on 16 vCPUs (Intel Xeon)."]}}